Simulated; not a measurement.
{"formula": "Hg3SbBr", "space_group": "R-3c", "property": "relaxed structure and formation energy", "method": {"name": "r²SCAN+rVV10", "program": "our DFT code"}, "notes": ["The values with spin–orbit coupling rest on a further run, with no atom moved. All the others leave it out. In our tests on six compounds, our DFT code and VASP differed by 0.01 eV per atom on average in the coupling's effect on the formation energy.", "The hull is built from a list of measured and predicted phases of these elements, in the same method. Most of those were relaxed by a learned potential and then loosely by DFT, which in a few left the potential's cell as it was.", "The states at the Fermi level are averaged over about 0.1 eV.", "Our list of phases has no other structure of this formula, so none was compared."], "values": {"formation_energy_eV_per_atom": -0.098, "energy_above_hull_meV_per_atom": 109, "cohesive_energy_eV_per_atom": 1.4, "band_gap_eV": 0.0, "states_at_fermi_level_per_eV_per_atom": 0.22, "unenhanced_sommerfeld_coefficient_mJ_per_K2_per_mol_of_atoms": 0.51, "density_g_per_cm3": 8.36, "volume_Å3_per_atom": 31.92, "magnetic_order": "none", "formation_energy_with_spin_orbit_eV_per_atom": -0.083, "band_gap_with_spin_orbit_eV": 0.0, "states_at_fermi_level_with_spin_orbit_per_eV_per_atom": 0.22, "dimensions_of_bonding": 3, "is_polar": false, "nearest_neighbours_Å": {"Hg–Sb": 2.82, "Hg–Br": 3.08}, "neighbours": {"Hg": "2 Sb at 2.82 Å and 1 Br at 3.08 Å [2 more Br at 3.89 Å]", "Sb": "6 Hg at 2.82 Å [octahedron]", "Br": "3 Hg at 3.08 Å [BrHg₃ trigonal plane]"}, "shortest_distances_of_other_pairs_Å": {"Hg–Hg": 3.89}, "lowest_mixture_of_other_formulas": [{"formula": "Hg6Sb5Br7", "space_group": "Pa-3", "share_of_atoms": 0.514, "formation_energy_eV_per_atom": -0.402, "structure_is_from": "the Materials Project"}, {"formula": "Hg", "share_of_atoms": 0.429}, {"formula": "Sb", "share_of_atoms": 0.057}], "energy_above_that_mixture_meV_per_atom": 109}, "structure": {"cell": {"a": 7.712, "c": 18.594}, "sites": [["Hg", "18e", 0.3994, 0, 0.25], ["Sb", "6b", 0, 0, 0], ["Br", "6a", 0, 0, 0.25]], "relaxed_in": "r²SCAN+rVV10", "before_relaxation": {"source": "a calculated one from the Alexandria database", "space_group": "R-3c", "cell": {"a": 7.763, "c": 19.981}, "sites": [["Hg", "18e", 0.3984, 0, 0.25], ["Sb", "6b", 0, 0, 0], ["Br", "6a", 0, 0, 0.25]]}}, "notes_on_the_results": {"notes": ["DFT reaches this structure both by itself and after a learned potential has taken the relaxation's first steps. No distortion of lower symmetry was looked for, except any that an order of spins or orbitals brings, so the crystal may be unstable against one.", "The formation energy is relative to solid Hg, rhombohedral Sb and solid Br₂.", "No lower state came from starting with parallel spins."], "on_the_method": {"known_error": "On compounds with a large volume per atom in our tests, it missed measured formation enthalpies by 0.06 eV per atom and volumes by 1.7% on average. Its competing phases and elements may have used any of our builds. Put on one zero, their energies agreed within 0.13 meV per atom in nine of ten, but about one magnetic run in fifty ended in another state."}}, "run_times": {"relaxation_and_ground_state": ["The learned potential PET-MAD, first guess at the structure, which DFT may not use (10 atoms): 11 s on 4 vCPUs (Intel Xeon).", "Our DFT code, r²SCAN+rVV10 single point, 5 runs (10 atoms): from 7 s (5×5×5 k-mesh, light settings) to 16 s (3×3×3 k-mesh, spin-polarised) on 4 vCPUs (Intel Xeon), summing to 65 s.", "Our DFT code, r²SCAN+rVV10 relaxation, 3 runs (10 atoms): from 10 s (4×4×4 k-mesh, 5 steps) to 17 s (7×7×7 k-mesh, 5 steps) on 16 vCPUs (Intel Xeon), summing to 39 s.", "Our DFT code, r²SCAN+rVV10 relaxation (10 atoms, 50 k-points, 6 steps): 26 s on 4 vCPUs (Intel Xeon).", "Our DFT code, r²SCAN+rVV10 single point with band energies (10 atoms, 5×5×5 k-mesh, bands at 101 k-points): 19 s on 16 vCPUs (Intel Xeon).", "Our DFT code, r²SCAN+rVV10 single point with density of states (10 atoms, 4×4×4 k-mesh, 8×8×8 k-mesh for the density of states): 11 s on 16 vCPUs (Intel Xeon).", "Our DFT code, r²SCAN+rVV10+SOC single point with density of states (10 atoms, 4×4×4 k-mesh, 8×8×8 k-mesh for the density of states): 25 s on 16 vCPUs (Intel Xeon).", "Together these used 32 vCPU-minutes."]}}